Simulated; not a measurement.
{"formula": "SrPt3", "space_group": "R-3m", "property": "electric field gradients and quadrupole couplings", "method": {"name": "r²SCAN", "program": "dft", "known_error": "These runs use's own PAW data, which differ from the ground state's."}, "notes": ["The gradients are for atoms at rest. Vzz is the tensor's principal value of largest size. A coupling is the size of eQVzz/h, for the isotope's tabulated quadrupole moment Q (Stone, IAEA, INDC(NDS)-0833, 2021). A site's number counts its element's sites in the structure's order.", "Spin–orbit coupling is left out, which can move the gradients at and beside Pt. In our tests it moved some heavy elements' by next to nothing, and Bi's in Bi₂Se₃ by over half."], "caution": "Some of these results are doubtful; see the notes after them.", "structure": {"cell": {"a": 5.483, "c": 26.647}, "sites": [["Sr", "3a", 0, 0, 0], ["Sr", "6c", 0, 0, 0.1409], ["Pt", "3b", 0, 0, 0.5], ["Pt", "6c", 0, 0, 0.3319], ["Pt", "18h", 0.1659, 0.8341, 0.2506]], "relaxed_in": "r²SCAN", "starting_structure": "a calculated one from the Open Quantum Materials Database"}, "values": {"sites": {"Sr1": {"Vzz_1e21_V_per_m2": 8.38, "asymmetry": 0.0, "isotope": "87Sr", "quadrupole_coupling_size_MHz": 61.8, "highest_NQR_line_MHz": 10.3}, "Sr2": {"Vzz_1e21_V_per_m2": 0.43, "asymmetry": 0.0, "isotope": "87Sr", "quadrupole_coupling_size_MHz": 3.19, "highest_NQR_line_MHz": 0.532}, "Pt1": {"Vzz_1e21_V_per_m2": -24.6, "asymmetry": 0.0, "Vzz_axis": "along c"}, "Pt2": {"Vzz_1e21_V_per_m2": -12.3, "asymmetry": 0.0, "Vzz_axis": "along c"}, "Pt3": {"Vzz_1e21_V_per_m2": -18.7, "asymmetry": 0.56, "Vzz_axis": "at 39° to its shortest bond (to Pt)"}}}, "ground_state": {"method": "r²SCAN", "program": "dft", "energy_above_hull_meV_per_atom": 0, "magnetic_order": "none"}, "notes_on_the_results": {"notes": ["By Löwdin's projections in the DFT code, Pt1's d orbitals hold 8.98 electrons, and dxy + dx²−y² − (dxz + dyz)/2 − dz² is +0.21, with z along the axis of Vzz; Pt2's d orbitals hold 9.05 electrons, and dxy + dx²−y² − (dxz + dyz)/2 − dz² is +0.25, with z along the axis of Vzz; Pt3's d orbitals hold 8.98 electrons, and dxy + dx²−y² − (dxz + dyz)/2 − dz² is +0.20, with z along the axis of Vzz. These counts move charge from anions to cations, so they compare only between sites with like neighbours, and to about 0.03 electron. A positive imbalance makes Vzz more positive, but uneven p orbitals, which aren't counted, often outweigh it.", "The gradient at Pt1, Pt2 and Pt3 is what is left of large parts that cancel.", "At Sr1 and Sr2, a coarser mesh of k-points may change the gradient by up to a quarter, or by 0.04 × 10²¹ V/m² where it is small.", "We haven't compared a gradient at Pt1, Pt2 and Pt3 with measurement, so the known error doesn't cover it."]}, "run_times": {"this_property": ["r²SCAN single point with electric field gradients (12 atoms, 864 k-points): 59 s on 4 vCPUs (Intel Xeon).", "r²SCAN single point with electric field gradients on a coarser k-mesh as a check (12 atoms, 500 k-points): 36 s on 4 vCPUs (Intel Xeon).", "r²SCAN single point (12 atoms, 500 k-points): 37 s on 4 vCPUs (AMD EPYC).", "Together these used 8.8 vCPU-minutes."]}}